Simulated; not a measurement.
{"formula": "Na3PrNd2Te6", "space_group": "C2/m", "property": "relaxed structure and formation energy", "method": {"name": "r²SCAN+rVV10", "program": "our DFT code"}, "notes": ["A learned potential took the relaxation's first steps, and DFT finished it. No distortion of lower symmetry was looked for, except any that an order of spins or orbitals brings, so the crystal may be unstable against one.", "The values with spin–orbit coupling rest on a further run, with no atom moved. All the others leave it out. In our tests on six compounds, our DFT code and VASP differed by 0.01 eV per atom on average in the coupling's effect on the formation energy.", "The hull is built from a list of measured and predicted phases of these elements, in the same method. Most of those were relaxed by a learned potential and then loosely by DFT, which in a few left the potential's cell as it was.", "A label such as Na1 counts that element's sites, in the structure's order.", "The formation energy is relative to bcc Na, double hcp Pr, double hcp Nd and trigonal Te.", "Our list of phases has no other structure of this formula, so none was compared.", "Pr and Nd are calculated as trivalent, with their 4f electrons held in the core, so those moments and levels are left out. Their PAW files are pslibrary's, regenerated with an added f projector that was set by agreement with VASP.", "Holding 4f in the core leaves false steps in formation energy from one lanthanide to the next. The energy above the hull mostly cancels these steps. A frozen 4f shell overstates the lanthanides' contraction. In our r²SCAN tests against measured cells, insulators' volumes were typically 2% too large with Pr or Nd and 1 to 2% too small with Dy to Tm, against 0.5% too large with Y, La or Lu.", "The gap in r²SCAN+rVV10 is typically 20 to 30% too narrow, by our tests.", "With spin–orbit coupling a gap in r²SCAN+rVV10 is usually too narrow, so it needn't be nearer the real one than the gap without.", "Its values with spin–orbit coupling are our DFT code's without it, plus the changes that VASP finds in r²SCAN, since our DFT code can't add it with our PAW files that hold 4f electrons in the core."], "values": {"formation_energy_eV_per_atom": -1.578, "energy_above_hull_meV_per_atom": 0, "band_gap_eV": 1.38, "gap_is_direct": false, "least_direct_gap_eV": 1.89, "density_g_per_cm3": 5.3, "volume_Å3_per_atom": 33.0, "magnetic_order_without_4f_moments": "none", "formation_energy_with_spin_orbit_eV_per_atom": -1.565, "band_gap_with_spin_orbit_eV": 1.09, "least_direct_gap_with_spin_orbit_eV": 1.76, "dimensions_of_bonding": 3, "is_polar": false, "nearest_neighbours_Å": {"Nd–Te": 3.17, "Pr–Te": 3.19, "Na–Te": 3.22}, "neighbours": {"Na1": "6 Te (2 at 3.22 and 4 at 3.24 Å) [NaTe₆ octahedron]", "Na2": "6 Te (2 at 3.23 and 4 at 3.24 Å) [NaTe₆ octahedron]", "Pr": "6 Te at 3.19 Å [PrTe₆ octahedron]", "Nd": "6 Te (2 at 3.17 and 4 at 3.18 Å) [NdTe₆ octahedron]", "Te1": "2 Nd at 3.18 Å, 1 Pr at 3.19 Å and 3 Na (1 at 3.22 and 2 at 3.24 Å)", "Te2": "2 Nd at 3.17 and 3.18 Å, 1 Pr at 3.19 Å and 3 Na (1 at 3.23 and 2 at 3.24 Å)"}, "lowest_mixture_of_other_formulas": [{"formula": "NaNdTe2", "space_group": "R-3m", "share_of_atoms": 0.667, "formation_energy_eV_per_atom": -1.579, "structure_is_by_analogy": true}, {"formula": "NaPrTe2", "space_group": "Fd-3m", "share_of_atoms": 0.333, "formation_energy_eV_per_atom": -1.577, "structure_is_from": "the Materials Project"}], "energy_above_that_mixture_meV_per_atom": 0}, "structure": {"cell": {"a": 7.841, "b": 13.58, "c": 7.884, "beta": 109.35}, "sites": [["Na", "2a", 0, 0, 0], ["Na", "4g", 0, 0.3339, 0], ["Pr", "2d", 0, 0.5, 0.5], ["Nd", "4h", 0, 0.1667, 0.5], ["Te", "4i", 0.2461, 0, 0.7438], ["Te", "8j", 0.2488, 0.3324, 0.7438]], "relaxed_in": "r²SCAN+rVV10", "before_relaxation": {"source": "a calculated one from the Alexandria database", "space_group": "C2/m", "cell": {"a": 7.899, "b": 13.682, "c": 8.019, "beta": 109.17}, "sites": [["Na", "2a", 0, 0, 0], ["Na", "4g", 0, 0.3336, 0], ["Pr", "2d", 0, 0.5, 0.5], ["Nd", "4h", 0, 0.1667, 0.5], ["Te", "4i", 0.245, 0, 0.7399], ["Te", "8j", 0.2474, 0.3325, 0.7398]]}}, "notes_on_the_results": {"notes": ["Through its 6 Te, each Na shares edges with 6 Na, 2 Pr and 4 Nd, and corners with 2 Pr and 4 Nd. Through its 6 Te, Pr shares edges with 6 Na and 6 Nd, and corners with 6 Na. Through its 6 Te, Nd shares edges with 6 Na, 3 Pr and 3 Nd, and corners with 6 Na.", "No moments survive from a start with parallel spins.", "The band gap is indirect, from Γ to the zone-boundary point k = (0.5, 0.5, −0.5). The least direct gap lies at a point near k = (0, 0.78, 0). Here k is in the reciprocal axes of the conventional cell.", "In VASP's r²SCAN, the gap with spin–orbit coupling is 1.12 eV, against 1.41 eV without it. Its band edges weren't searched for again with spin–orbit coupling, so its gap with that may be too wide."], "on_the_method": {"known_error": "On compounds with a large volume per atom in our tests, it missed measured formation enthalpies by 0.06 eV per atom and volumes by 1.7% on average. Its competing phases and elements may have used any of our builds. Put on one zero, their energies agreed within 0.13 meV per atom in nine of ten, but about one magnetic run in fifty ended in another state."}}, "run_times": {"relaxation_and_ground_state": ["The learned potential PET-OMat, first guess at the structure, which DFT may not use (12 atoms): 7 s on 4 vCPUs (Intel Xeon).", "Our DFT code, r²SCAN+rVV10 single point (12 atoms, 3×3×3 k-mesh, spin-polarised): 11 s on 4 vCPUs (AMD EPYC).", "Our DFT code, r²SCAN+rVV10 single point (12 atoms, 96 k-points): 12 s on 16 vCPUs (Intel Xeon).", "Our DFT code, r²SCAN+rVV10 relaxation (12 atoms, 3×3×3 k-mesh, 6 steps): 11 s on 16 vCPUs (Intel Xeon).", "Our DFT code, r²SCAN+rVV10 single point with band energies, 2 runs (12 atoms, 3×3×3 k-mesh): 13 s (bands at 52 k-points) and 17 s (bands at 80 k-points) on 16 vCPUs (Intel Xeon).", "Our DFT code, r²SCAN+rVV10 single point with band energies (12 atoms, 3×3×3 k-mesh, bands at 15 k-points): 10 s on 4 vCPUs (AMD EPYC)."]}}